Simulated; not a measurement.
{"formula": "Rb2ZnNp3O12", "space_group": "C2/m", "property": "relaxed structure and formation energy", "method": {"name": "r²SCAN", "program": "dft", "known_error": "On compounds of Pa to Cm in our tests, with or without rVV10, it missed over 50 measured formation enthalpies by 0.07 to 0.08 eV per atom and 147 volumes by 2.2% on average."}, "notes": ["A learned potential took the relaxation's first steps, and DFT finished it. No distortion of lower symmetry was looked for, except any that an order of spins or orbitals brings, so the crystal may be unstable against one.", "The values with spin–orbit coupling rest on a further run, with no atom moved and the spins started along c. All the others leave it out. With Pa to Cm we haven't tested the coupling's effect on the formation energy against measurement, and it can differ much between functionals and between programs.", "The hull is built from a list of measured and predicted phases of these elements, in the same method. Most of those were relaxed by a learned potential and then loosely by DFT, which in a few left the potential's cell as it was.", "In our tests the cohesive energies of Th to Cm missed by up to 1 eV per atom.", "A label such as Np1 counts that element's sites, in the structure's order.", "The formation energy is relative to bcc Rb, hcp Zn, α-Np and O₂ molecules.", "Our list of phases has no other structure of this formula, so none was compared.", "A partly filled 5f shell has several states in r²SCAN, and a calculation can end in one that is up to 0.1 eV per atom above the lowest, with another gap and another ranking of the magnetic orders. An order of the 5f electrons can distort a crystal far more here than it really does: in our tests it strained a cubic one by 3.5%.", "The moments on neptunium are the spins alone, without the orbital moment, which opposes the spin and is usually as large or larger. The real moments on neptunium, and their order, may be quite different, or they may vanish.", "Neptunium has no stable isotope, so this crystal is radioactive.", "Its gap is called direct or indirect in the zone of the magnetic cell, which is twice as large as the crystal's primitive cell and folds its bands. r²SCAN puts the filled 5f levels of neptunium too high and the empty ones too low, so the real gap may be much wider than r²SCAN's, as it was by 1.5 to 2 eV in our tests of three dioxides.", "Its band edges weren't searched for again with spin–orbit coupling, so its gap with that may be too wide. Its two gaps alone don't show whether spin–orbit coupling has inverted the bands.", "With spin–orbit coupling a gap in r²SCAN is usually too narrow, unless the bands are inverted, so it needn't be nearer the real one than the gap without.", "r²SCAN can choose the wrong magnetic order, or give one to a crystal that really has none."], "caution": "Some of these results are doubtful; see the notes after them.", "structure": {"cell": {"a": 12.527, "b": 7.917, "c": 7.317, "beta": 120.72}, "sites": [["Rb", "4i", 0.3623, 0, 0.6014], ["Zn", "2a", 0, 0, 0], ["Np", "2c", 0, 0, 0.5], ["Np", "4e", 0.25, 0.25, 0], ["O", "4i", 0.0629, 0, 0.3171], ["O", "4i", 0.3186, 0, 0.064], ["O", "8j", 0.1283, 0.1901, 0.0622], ["O", "8j", 0.1311, 0.1979, 0.6829]], "relaxed_in": "r²SCAN", "before_relaxation": {"source": "a calculated one from the Alexandria database", "space_group": "R-3m", "cell": {"a": 7.915, "c": 17.818}, "sites": [["Rb", "6c", 0, 0, 0.3753], ["Zn", "3a", 0, 0, 0], ["Np", "9d", 0.5, 0, 0.5], ["O", "18h", 0.1281, 0.8719, 0.9353], ["O", "18h", 0.129, 0.871, 0.1905]]}}, "values": {"formation_energy_eV_per_atom": -2.559, "energy_above_hull_meV_per_atom": 45, "cohesive_energy_eV_per_atom": 5.34, "band_gap_eV": 0.62, "gap_is_direct": true, "least_direct_gap_eV": 0.62, "density_g_per_cm3": 6.07, "volume_Å3_per_atom": 17.33, "magnetic_order": "antiferromagnetic", "kind_of_order_is_decided_in_this_method": false, "net_moment_μB_per_formula_unit": 0.0, "formation_energy_with_spin_orbit_eV_per_atom": -2.613, "band_gap_with_spin_orbit_eV": 0.4, "dimensions_of_bonding": 3, "is_polar": false, "nearest_neighbours_Å": {"Np–O": 1.86, "Zn–O": 2.03, "Rb–O": 3.2}, "neighbours": {"Rb": "10 O at 3.20 to 3.69 Å [4 more O at 3.82 to 3.92 Å]", "Zn": "6 O (2 at 2.03 and 4 at 2.08 Å) [ZnO₆ octahedron, angles 87 to 93°]", "Np1": "6 O (2 at 1.87 and 4 at 2.17 Å, the nearest two 180° apart) [NpO₆ octahedron, uneven bonds]", "Np2": "6 O (2 at 1.86, 2 at 2.06 and 2 at 2.11 Å) [NpO₆ octahedron, uneven bonds]", "O1 and O3": "1 Np at 1.86 to 1.87 Å, 1 Zn at 2.03 to 2.08 Å and 1 Rb at 3.23 to 3.43 Å", "O2": "2 Np at 2.11 Å (139° apart) and 3 Rb (1 at 3.46, 1 at 3.68 and 1 at 3.69 Å)", "O4": "2 Np at 2.06 and 2.17 Å (136° apart) and 2 Rb at 3.20 and 3.60 Å"}, "shortest_distances_of_other_pairs_Å": {"Zn–Np": 3.66, "Np–Np": 3.92}, "lowest_mixture_of_other_formulas": [{"formula": "Rb2Np2O7", "space_group": "Imma", "share_of_atoms": 0.611, "formation_energy_eV_per_atom": -2.879, "structure_is_by_analogy": true}, {"formula": "NpO3", "space_group": "I4/mcm", "share_of_atoms": 0.222, "formation_energy_eV_per_atom": -2.971, "structure_is_by_analogy": true}, {"formula": "ZnO", "space_group": "P6_3mc", "share_of_atoms": 0.111, "formation_energy_eV_per_atom": -1.636, "structure_is_from": "the Materials Project"}, {"formula": "O2", "space_group": "C2/m", "share_of_atoms": 0.056, "formation_energy_eV_per_atom": -0.028, "structure_is_from": "the Materials Project"}], "energy_above_that_mixture_meV_per_atom": 45}, "notes_on_the_results": {"notes": ["The crystal's relaxation began in space group R-3m with 18 atoms in the primitive cell, and didn't keep that symmetry.", "Through its 6 O, Zn shares corners with 6 Np. Through its 6 O, each Np shares corners with 2 Zn and 4 Np (Np–O–Np 136 to 139°). That count leaves out Rb.", "The magnetic order is undecided, since the lowest states are too close to rank with confidence."]}, "run_times": {"relaxation_and_ground_state": ["The learned potential PET-OMat, first guess at the structure, which DFT may not use (18 atoms): 9 s on 4 vCPUs (AMD EPYC).", "r²SCAN single point, 4 runs (18 atoms): from 46 s (108 k-points, light settings) to 2.5 min (3×3×3 k-mesh, spin-polarised) on 4 vCPUs (Intel Xeon), summing to 6.1 min.", "r²SCAN single point, 16 runs (spin-polarised): from 32 s (18 atoms, 3×3×3 k-mesh) to 5.0 min (36 atoms, 54 k-points, light settings) on 16 vCPUs (Intel Xeon), summing to 28 min.", "r²SCAN relaxation, 5 runs (spin-polarised): from 2.3 min (18 atoms, 5×5×5 k-mesh, 8 steps) to 14 min (36 atoms, 108 k-points, 10 steps) on 16 vCPUs (Intel Xeon), summing to 30 min.", "r²SCAN single point with band energies, 3 runs (36 atoms, spin-polarised): from 54 s (24 k-points, bands at 10 k-points) to 2.9 min (75 k-points, bands at 78 k-points) on 16 vCPUs (Intel Xeon), summing to 6.5 min.", "r²SCAN+SOC single point with band energies (36 atoms, 24 k-points, bands at 10 k-points): 13 min on 16 vCPUs (Intel Xeon).", "Together these used 21 vCPU-hours."]}}